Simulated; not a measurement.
{"formula": "DyRhIn5", "space_group": "P4/mmm", "property": "orbital make-up of the electronic states", "method": {"name": "r²SCAN, with Löwdin's projections of the states", "program": "our DFT code", "known_error": "In our tests on 61 crystals, our DFT code and VASP agreed within 0.05 eV on a centre and 1 point on a share nine times in ten, but another choice of orbitals often changes a share by 10 to 60% of itself, and typically moves a centre by 0.1 eV, or by 0.3 for an early metal's d and 0.7 for a metal's p."}, "notes": ["Our DFT code projects the states on free atoms' orbitals, made orthogonal by Löwdin's method, and our own script averages over energy, so counts and shares are approximate.", "A shell's centre is the mean energy of the middle 80% of its filled states, over all its element's atoms, and its marks are the means around their 10% and 90% points. Its count includes its share of the bonds, so a formally empty shell has one too.", "Energies are from the Fermi level, and states are counted down to −12 eV, or −17 for Dy 5d, In 5s and In 5p. A shell may have gaps between its marks, so its centre is a mean and needn't be a level. Weight in a distant band can pull a mark far out, and the centre too.", "Densities of states are of both spins, and are converged to about 5%, except beside narrow peaks and in dips. Those at the Fermi level are averaged over about 0.1 eV, so beside a steep edge they take in its tail.", "The rest of the states lies in shells that aren't named, such as most elements' outer s, or in no orbital, as between the atoms. Most metals' empty p shells aren't projected on, so their neighbours' counts and shares take in part of that weight.", "The d shell of Dy is wide enough to take in part of the neighbours' states, so its weight in the filled states and at the Fermi level can be too high.", "These states are calculated without spin–orbit coupling, which would split In 5p.", "The remaining notes are on the crystal's structure and ground state.", "Dy is calculated as trivalent, with its 4f electrons held in the core, so their moment and levels are left out. Its PAW file is pslibrary's, regenerated with an added f projector that was set by agreement with VASP."], "values": {"filled_shells": {"Dy 5d": {"electrons_per_atom": 2.5, "centre_eV": -2.5, "lower_mark_eV": -6.3, "upper_mark_eV": -0.5}, "Rh 4d": {"electrons_per_atom": 8.5, "centre_eV": -2.58, "lower_mark_eV": -4.2, "upper_mark_eV": -1.3}, "In 5s": {"electrons_per_atom": 1.1, "centre_eV": -5.98, "lower_mark_eV": -8.7, "upper_mark_eV": -2.5}, "In 5p": {"electrons_per_atom": 2.0, "centre_eV": -3.41, "lower_mark_eV": -7.5, "upper_mark_eV": -0.8}}, "states_at_the_fermi_level_per_eV_per_atom": 0.29, "mean_states_per_eV_per_atom_in_ranges_from_the_fermi_level": {"−1.5 to 0 eV": 0.42, "−0.3 to 0 eV": 0.3, "0 to 0.3 eV": 0.28, "0 to 1.5 eV": 0.39}, "shares_at_the_fermi_level_percent": {"In 5p": 50, "Dy 5d": 19, "Rh 4d": 16, "In 5s": 11, "the rest": 3}, "states_at_the_fermi_level_per_eV_per_atom_of_its_element": {"Dy 5d": 0.39, "Rh 4d": 0.33, "In 5s": 0.043, "In 5p": 0.2}}, "structure": {"cell": {"a": 4.623, "c": 7.429}, "sites": [["Dy", "1a", 0, 0, 0], ["Rh", "1b", 0, 0, 0.5], ["In", "1c", 0.5, 0.5, 0], ["In", "4i", 0, 0.5, 0.301]], "relaxed_in": "r²SCAN", "starting_structure": "a calculated one from the Materials Project"}, "ground_state": {"method": "r²SCAN", "program": "our DFT code", "energy_above_hull_meV_per_atom": 0, "magnetic_order_without_4f_moments": "none"}, "notes_on_the_results": {"notes": ["Within 1.5 eV of the Fermi level the density of states, per eV and atom and averaged over about 0.1 eV, is highest (0.74) at the lower end of that range. Within 1.5 eV of the Fermi level it is lowest (0.27) at +0.10 eV."]}, "run_times": {"this_property": ["Our DFT code, r²SCAN single point with density of states (7 atoms, 320 k-points, 1,764-point k-mesh for the density of states): 46 s on 4 vCPUs (AMD EPYC)."]}}